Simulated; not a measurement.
{"series": "Core levels of the products of the adsorption of SOCl2 on Ru(0001)", "what_changes": "how the surface is ended", "about": "These values are gathered from the members' own records, and the series may have further members that aren't given here. A pair of members is compared in the methods that have both. The methods disagree on it if two put it in opposite orders, each by more than any stated margin, and it's otherwise too close to tell if one is within that margin. Signs are counted likewise. A percentage is null where the mean size is within the margin. Agreement between methods doesn't show that they're right.", "quantities": [{"quantity": "Cl 2p3/2 binding energy from the Fermi level, in eV", "methods_and_checks": ["Plane-wave PAW DFT in VASP 6.6.1, as the difference of total energies with and without a core hole, corrected on a surface for the hole's periodic images. Each functional takes the same structure, which r²SCAN+rVV10 in our DFT code relaxed, mostly from a learned potential's proposal. Each element's binding energies are tied to one measured line, so the functionals' agreement on their size shows little, and it's their changes between members that test them. The runs have a frozen core, and on our test molecules r²SCAN's 2p shifts of Al, Si, P and S were on average 6 to 7% larger than all-electron PySCF's, by up to 0.6 eV, and some metals' were off by as large a share or more. A small shift whose initial- and final-state parts nearly cancel can be off by a larger one. A member with unlike atoms of an element gives the sort that its note names. Unless the quantity names an element, that atom can be of another element from one member to the next, as the one that binds comes first. Outside metals each face has its own zero, its vacuum level, so a change of binding energy between faces includes that of their potentials, and spectra wouldn't show it as it stands. Members can differ in their site and coverage, and their own records have the known errors."], "members": [{"member": "bare Ru(0001)", "note": "2p3/2 of Cl, bonded to 3 Ru of the surface", "r²SCAN": 198.81, "RPBE": 198.89, "PBEsol": 198.94}, {"member": "Ru(0001), with a quarter layer of O in hcp hollows (2×2)", "note": "2p3/2 of Cl, bonded to 3 Ru of the surface", "r²SCAN": 198.4, "RPBE": 198.5, "PBEsol": 198.57}], "agreement": {"margin": 0.1, "all methods": {"on_each_member's_sign": {"agree": 2, "disagree": 0}, "on_each_pair's_order": {"agree": 1, "disagree": 0}}, "RPBE against r²SCAN": {"on_each_member's_sign": {"agree": 2, "disagree": 0}, "on_each_pair's_order": {"agree": 1, "disagree": 0}, "mean_difference": 0.09, "mean_absolute_difference_as_percent_of_the_mean_size": 0.0, "mean_absolute_difference_in_changes_between_members_as_percent_of_their_mean_size": 4.9}, "PBEsol against r²SCAN": {"on_each_member's_sign": {"agree": 2, "disagree": 0}, "on_each_pair's_order": {"agree": 1, "disagree": 0}, "mean_difference": 0.15, "mean_absolute_difference_as_percent_of_the_mean_size": 0.1, "mean_absolute_difference_in_changes_between_members_as_percent_of_their_mean_size": 9.8}}}, {"quantity": "shift from free SOCl2's Cl bonded to S, in eV", "methods_and_checks": ["Plane-wave PAW DFT in VASP 6.6.1, as the difference of total energies with and without a core hole, corrected on a surface for the hole's periodic images. Each functional takes the same structure, which r²SCAN+rVV10 in our DFT code relaxed, mostly from a learned potential's proposal. Each element's binding energies are tied to one measured line, so the functionals' agreement on their size shows little, and it's their changes between members that test them. The runs have a frozen core, and on our test molecules r²SCAN's 2p shifts of Al, Si, P and S were on average 6 to 7% larger than all-electron PySCF's, by up to 0.6 eV, and some metals' were off by as large a share or more. A small shift whose initial- and final-state parts nearly cancel can be off by a larger one. A member with unlike atoms of an element gives the sort that its note names. Unless the quantity names an element, that atom can be of another element from one member to the next, as the one that binds comes first. Outside metals each face has its own zero, its vacuum level, so a change of binding energy between faces includes that of their potentials, and spectra wouldn't show it as it stands. Members can differ in their site and coverage, and their own records have the known errors."], "members": [{"member": "bare Ru(0001)", "note": "2p3/2 of Cl, bonded to 3 Ru of the surface; counted from free SOCl2's Cl bonded to S", "r²SCAN": -2.57, "RPBE": -2.57, "PBEsol": -2.31}, {"member": "Ru(0001), with a quarter layer of O in hcp hollows (2×2)", "note": "2p3/2 of Cl, bonded to 3 Ru of the surface; counted from free SOCl2's Cl bonded to S", "r²SCAN": -2.82, "RPBE": -2.8, "PBEsol": -2.55}], "agreement": {"margin": 0.1, "all methods": {"on_each_member's_sign": {"agree": 2, "disagree": 0}, "on_each_pair's_order": {"agree": 1, "disagree": 0}}, "RPBE against r²SCAN": {"on_each_member's_sign": {"agree": 2, "disagree": 0}, "on_each_pair's_order": {"agree": 1, "disagree": 0}, "mean_difference": 0.01, "mean_absolute_difference_as_percent_of_the_mean_size": 0.4, "mean_absolute_difference_in_changes_between_members_as_percent_of_their_mean_size": 8.0}, "PBEsol against r²SCAN": {"on_each_member's_sign": {"agree": 2, "disagree": 0}, "on_each_pair's_order": {"agree": 1, "disagree": 0}, "mean_difference": 0.265, "mean_absolute_difference_as_percent_of_the_mean_size": 9.8, "mean_absolute_difference_in_changes_between_members_as_percent_of_their_mean_size": 4.0}}}, {"quantity": "S 2p3/2 binding energy from the Fermi level, in eV", "methods_and_checks": ["Plane-wave PAW DFT in VASP 6.6.1, as the difference of total energies with and without a core hole, corrected on a surface for the hole's periodic images. Each functional takes the same structure, which r²SCAN+rVV10 in our DFT code relaxed, mostly from a learned potential's proposal. Each element's binding energies are tied to one measured line, so the functionals' agreement on their size shows little, and it's their changes between members that test them. The runs have a frozen core, and on our test molecules r²SCAN's 2p shifts of Al, Si, P and S were on average 6 to 7% larger than all-electron PySCF's, by up to 0.6 eV, and some metals' were off by as large a share or more. A small shift whose initial- and final-state parts nearly cancel can be off by a larger one. A member with unlike atoms of an element gives the sort that its note names. Unless the quantity names an element, that atom can be of another element from one member to the next, as the one that binds comes first. Outside metals each face has its own zero, its vacuum level, so a change of binding energy between faces includes that of their potentials, and spectra wouldn't show it as it stands. Members can differ in their site and coverage, and their own records have the known errors."], "members": [{"member": "bare Ru(0001)", "note": "2p3/2 of S in OS, bonded to O, and to 2 Ru of the surface", "r²SCAN": 162.78, "RPBE": 162.84, "PBEsol": 162.91}, {"member": "Ru(0001), with a quarter layer of O in hcp hollows (2×2)", "note": "2p3/2 of S in OS, bonded to O, and to 2 Ru of the surface", "r²SCAN": 162.86, "RPBE": 162.94, "PBEsol": 163.02}], "agreement": {"margin": 0.1, "all methods": {"on_each_member's_sign": {"agree": 2, "disagree": 0}, "on_each_pair's_order": {"agree": 0, "disagree": 0, "too_close_to_tell": 1}}, "RPBE against r²SCAN": {"on_each_member's_sign": {"agree": 2, "disagree": 0}, "on_each_pair's_order": {"agree": 0, "disagree": 0, "too_close_to_tell": 1}, "mean_difference": 0.07, "mean_absolute_difference_as_percent_of_the_mean_size": 0.0, "mean_absolute_difference_in_changes_between_members_as_percent_of_their_mean_size": null}, "PBEsol against r²SCAN": {"on_each_member's_sign": {"agree": 2, "disagree": 0}, "on_each_pair's_order": {"agree": 0, "disagree": 0, "too_close_to_tell": 1}, "mean_difference": 0.145, "mean_absolute_difference_as_percent_of_the_mean_size": 0.1, "mean_absolute_difference_in_changes_between_members_as_percent_of_their_mean_size": null}}}, {"quantity": "shift from free SOCl2's S bonded to O and 2 Cl, in eV", "methods_and_checks": ["Plane-wave PAW DFT in VASP 6.6.1, as the difference of total energies with and without a core hole, corrected on a surface for the hole's periodic images. Each functional takes the same structure, which r²SCAN+rVV10 in our DFT code relaxed, mostly from a learned potential's proposal. Each element's binding energies are tied to one measured line, so the functionals' agreement on their size shows little, and it's their changes between members that test them. The runs have a frozen core, and on our test molecules r²SCAN's 2p shifts of Al, Si, P and S were on average 6 to 7% larger than all-electron PySCF's, by up to 0.6 eV, and some metals' were off by as large a share or more. A small shift whose initial- and final-state parts nearly cancel can be off by a larger one. A member with unlike atoms of an element gives the sort that its note names. Unless the quantity names an element, that atom can be of another element from one member to the next, as the one that binds comes first. Outside metals each face has its own zero, its vacuum level, so a change of binding energy between faces includes that of their potentials, and spectra wouldn't show it as it stands. Members can differ in their site and coverage, and their own records have the known errors."], "members": [{"member": "bare Ru(0001)", "note": "2p3/2 of S in OS, bonded to O, and to 2 Ru of the surface; counted from free SOCl2's S bonded to O and 2 Cl", "r²SCAN": -6.57, "RPBE": -6.38, "PBEsol": -6.08}, {"member": "Ru(0001), with a quarter layer of O in hcp hollows (2×2)", "note": "2p3/2 of S in OS, bonded to O, and to 2 Ru of the surface; counted from free SOCl2's S bonded to O and 2 Cl", "r²SCAN": -6.32, "RPBE": -6.13, "PBEsol": -5.84}], "agreement": {"margin": 0.1, "all methods": {"on_each_member's_sign": {"agree": 2, "disagree": 0}, "on_each_pair's_order": {"agree": 1, "disagree": 0}}, "RPBE against r²SCAN": {"on_each_member's_sign": {"agree": 2, "disagree": 0}, "on_each_pair's_order": {"agree": 1, "disagree": 0}, "mean_difference": 0.19, "mean_absolute_difference_as_percent_of_the_mean_size": 2.9, "mean_absolute_difference_in_changes_between_members_as_percent_of_their_mean_size": 0.0}, "PBEsol against r²SCAN": {"on_each_member's_sign": {"agree": 2, "disagree": 0}, "on_each_pair's_order": {"agree": 1, "disagree": 0}, "mean_difference": 0.485, "mean_absolute_difference_as_percent_of_the_mean_size": 7.5, "mean_absolute_difference_in_changes_between_members_as_percent_of_their_mean_size": 4.0}}}, {"quantity": "O 1s binding energy from the Fermi level, in eV", "methods_and_checks": ["Plane-wave PAW DFT in VASP 6.6.1, as the difference of total energies with and without a core hole, corrected on a surface for the hole's periodic images. Each functional takes the same structure, which r²SCAN+rVV10 in our DFT code relaxed, mostly from a learned potential's proposal. Each element's binding energies are tied to one measured line, so the functionals' agreement on their size shows little, and it's their changes between members that test them. The runs have a frozen core, and on our test molecules r²SCAN's 2p shifts of Al, Si, P and S were on average 6 to 7% larger than all-electron PySCF's, by up to 0.6 eV, and some metals' were off by as large a share or more. A small shift whose initial- and final-state parts nearly cancel can be off by a larger one. A member with unlike atoms of an element gives the sort that its note names. Unless the quantity names an element, that atom can be of another element from one member to the next, as the one that binds comes first. Outside metals each face has its own zero, its vacuum level, so a change of binding energy between faces includes that of their potentials, and spectra wouldn't show it as it stands. Members can differ in their site and coverage, and their own records have the known errors."], "members": [{"member": "bare Ru(0001)", "note": "1s of O in OS, bonded to S, and to Ru of the surface", "r²SCAN": 529.76, "RPBE": 529.84, "PBEsol": 530.0}, {"member": "Ru(0001), with a quarter layer of O in hcp hollows (2×2)", "note": "1s of O in OS, bonded to S, and to Ru of the surface", "r²SCAN": 529.9, "RPBE": 529.98, "PBEsol": 530.15}], "agreement": {"margin": 0.1, "all methods": {"on_each_member's_sign": {"agree": 2, "disagree": 0}, "on_each_pair's_order": {"agree": 1, "disagree": 0}}, "RPBE against r²SCAN": {"on_each_member's_sign": {"agree": 2, "disagree": 0}, "on_each_pair's_order": {"agree": 1, "disagree": 0}, "mean_difference": 0.08, "mean_absolute_difference_as_percent_of_the_mean_size": 0.0, "mean_absolute_difference_in_changes_between_members_as_percent_of_their_mean_size": 0.0}, "PBEsol against r²SCAN": {"on_each_member's_sign": {"agree": 2, "disagree": 0}, "on_each_pair's_order": {"agree": 1, "disagree": 0}, "mean_difference": 0.245, "mean_absolute_difference_as_percent_of_the_mean_size": 0.0, "mean_absolute_difference_in_changes_between_members_as_percent_of_their_mean_size": 7.1}}}, {"quantity": "shift from free SOCl2's O bonded to S, in eV", "methods_and_checks": ["Plane-wave PAW DFT in VASP 6.6.1, as the difference of total energies with and without a core hole, corrected on a surface for the hole's periodic images. Each functional takes the same structure, which r²SCAN+rVV10 in our DFT code relaxed, mostly from a learned potential's proposal. Each element's binding energies are tied to one measured line, so the functionals' agreement on their size shows little, and it's their changes between members that test them. The runs have a frozen core, and on our test molecules r²SCAN's 2p shifts of Al, Si, P and S were on average 6 to 7% larger than all-electron PySCF's, by up to 0.6 eV, and some metals' were off by as large a share or more. A small shift whose initial- and final-state parts nearly cancel can be off by a larger one. A member with unlike atoms of an element gives the sort that its note names. Unless the quantity names an element, that atom can be of another element from one member to the next, as the one that binds comes first. Outside metals each face has its own zero, its vacuum level, so a change of binding energy between faces includes that of their potentials, and spectra wouldn't show it as it stands. Members can differ in their site and coverage, and their own records have the known errors."], "members": [{"member": "bare Ru(0001)", "note": "1s of O in OS, bonded to S, and to Ru of the surface; counted from free SOCl2's O bonded to S", "r²SCAN": -4.33, "RPBE": -4.31, "PBEsol": -4.02}, {"member": "Ru(0001), with a quarter layer of O in hcp hollows (2×2)", "note": "1s of O in OS, bonded to S, and to Ru of the surface; counted from free SOCl2's O bonded to S", "r²SCAN": -4.03, "RPBE": -4.02, "PBEsol": -3.75}], "agreement": {"margin": 0.1, "all methods": {"on_each_member's_sign": {"agree": 2, "disagree": 0}, "on_each_pair's_order": {"agree": 1, "disagree": 0}}, "RPBE against r²SCAN": {"on_each_member's_sign": {"agree": 2, "disagree": 0}, "on_each_pair's_order": {"agree": 1, "disagree": 0}, "mean_difference": 0.015, "mean_absolute_difference_as_percent_of_the_mean_size": 0.4, "mean_absolute_difference_in_changes_between_members_as_percent_of_their_mean_size": 3.3}, "PBEsol against r²SCAN": {"on_each_member's_sign": {"agree": 2, "disagree": 0}, "on_each_pair's_order": {"agree": 1, "disagree": 0}, "mean_difference": 0.295, "mean_absolute_difference_as_percent_of_the_mean_size": 7.1, "mean_absolute_difference_in_changes_between_members_as_percent_of_their_mean_size": 10.0}}}, {"quantity": "shift from the substrate's own line, of a surface atom that the species has changed, in eV", "methods_and_checks": ["Plane-wave PAW DFT in VASP 6.6.1, as the difference of total energies with and without a core hole, corrected on a surface for the hole's periodic images. Each functional takes the same structure, which r²SCAN+rVV10 in our DFT code relaxed, mostly from a learned potential's proposal. Each element's binding energies are tied to one measured line, so the functionals' agreement on their size shows little, and it's their changes between members that test them. The runs have a frozen core, and on our test molecules r²SCAN's 2p shifts of Al, Si, P and S were on average 6 to 7% larger than all-electron PySCF's, by up to 0.6 eV, and some metals' were off by as large a share or more. A small shift whose initial- and final-state parts nearly cancel can be off by a larger one. A member with unlike atoms of an element gives the sort that its note names. Unless the quantity names an element, that atom can be of another element from one member to the next, as the one that binds comes first. Outside metals each face has its own zero, its vacuum level, so a change of binding energy between faces includes that of their potentials, and spectra wouldn't show it as it stands. Members can differ in their site and coverage, and their own records have the known errors."], "members": [{"member": "bare Ru(0001)", "note": "3d5/2 of surface Ru bonded to 9 Ru, and to O of the species", "r²SCAN": -0.08, "RPBE": -0.07, "PBEsol": -0.05}, {"member": "Ru(0001), with a quarter layer of O in hcp hollows (2×2)", "note": "3d5/2 of surface Ru bonded to 9 Ru, and to O of the species", "r²SCAN": -0.23, "RPBE": -0.2, "PBEsol": -0.18}], "agreement": {"margin": 0.1, "all methods": {"on_each_member's_sign": {"agree": 1, "disagree": 0, "too_close_to_tell": 1}, "on_each_pair's_order": {"agree": 1, "disagree": 0}}, "RPBE against r²SCAN": {"on_each_member's_sign": {"agree": 1, "disagree": 0, "too_close_to_tell": 1}, "on_each_pair's_order": {"agree": 1, "disagree": 0}, "mean_difference": 0.02, "mean_absolute_difference_as_percent_of_the_mean_size": 12.9, "mean_absolute_difference_in_changes_between_members_as_percent_of_their_mean_size": 13.3}, "PBEsol against r²SCAN": {"on_each_member's_sign": {"agree": 1, "disagree": 0, "too_close_to_tell": 1}, "on_each_pair's_order": {"agree": 1, "disagree": 0}, "mean_difference": 0.04, "mean_absolute_difference_as_percent_of_the_mean_size": 25.8, "mean_absolute_difference_in_changes_between_members_as_percent_of_their_mean_size": 13.3}}}]}